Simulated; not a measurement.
{"property": "capture of carriers at a defect's level", "host": "zinc-blende InP", "formula": "InP", "space_group": "F-43m", "defect": "Na on a site of In", "symbol": "Na_In", "level": "(-1/-2)", "series": ["Capture at the levels of Na_In in zinc-blende InP", "Capture at the (-1/-2) level of Na_In in zinc-blende InP, alone and with a neighbouring defect", "Capture at the (-1/-2) level of defects on a site of In in zinc-blende InP", "Capture at the (-1/-2) level of Na on a cation's site, in several hosts"], "method": "Every value is calculated by DFT, and not measured, in our plane-wave PAW DFT code. Each is under its method's name: the screened hybrid HSE06; DD-r²SCAN, which is r²SCAN with a share of 1/ε∞ = 0.103 of unscreened exact exchange; the middle-range hybrid HISS; or plain r²SCAN, whose gap is too narrow. The cell has 216 sites, on r²SCAN's lattice, with one mean-value k-point and smooth cutoffs centred on 300 eV (HSE06 and HISS) and 360 eV (DD-r²SCAN and r²SCAN). Each charge's start came from a search of many sites, shapes and spins in r²SCAN and HSE06. HSE06 relaxed those starts. To find two states that a downhill path joins, one charge's structure is then given the other charge and relaxed. Each method relaxed both states at those spins, and followed each along the line through the minima, with closed shells kept unpolarised. Lower electronic states were searched for at both minima's structures, and not at the other points. The points take a looser SCF tolerance than the default, which moved a test's energy by under 0.2 meV. Where the carrier leaves its orbital on the defect, the difference of the two curves is extended as a straight line. Levels have Kumagai and Oba's correction (Phys. Rev. B 89, 195205), and count from that method's own band edges. The ions beyond the cell are added, as a second vibration that a point charge displaces, to the relaxation energies, Huang–Rhys factors, light, barriers and cross-sections. Cross-sections follow Alkauskas, Yan and Van de Walle (Phys. Rev. B 90, 075202), on each method's anharmonic curves. All take HSE06's electron–phonon coupling with the bands within 26 meV of the edge, uncorrected for the cell's charge, and a point charge's Sommerfeld factor at HSE06's harmonic mean mass. That analysis is by our own code. There is no spin–orbit coupling, dispersion term, vibrational entropy or narrowing of the gap by vibrations.", "lab_check": {"result": "This kind missed most of the marks that were set before it was compared with measurements. Only its levels passed. The figures are HSE06's, mostly for Si, Ge and GaN, and no gate oxide or silicon nitride was checked.", "levels": "Passed in HSE06 and DD-r²SCAN, and missed in the other two. 55 of 57 were found, and missed by 0.13 eV on average (10% of the gap), and by up to 0.67. DD-r²SCAN's missed by 0.13, HISS's by 0.18 and r²SCAN's by 0.28. Differences within a host missed by 0.14 eV, which is 90% of their mean size, though those over 0.2 eV had the right sign in 93% of pairs. The only three in oxides (Ga₂O₃ and ZnO) were all about 0.4 eV too shallow (34 to 71% of their depth). HSE06's gaps of GaN and AlN are 8% too narrow, and the other hybrids' 5 to 16% too wide. Oxides' gaps may be further off.", "relaxation_energies": "Missed. 20 were too large by 0.17 eV on average (53% of the measured mean), as an offset and not a factor, and the other hybrids' were larger still. In GaN about 0.07 eV of that comes from how the measured ones are defined. Changes within a host were good to 28%, and those over 0.1 eV had the right sign in 96% of pairs. Ten phonon energies were 37% too low, largely as they leave out the ions beyond the cell.", "light": "Missed. All 16 energies were too low, by 0.45 eV on average (17%; DD-r²SCAN's missed by 12% and HISS's by 11%) and by up to 1.3 in ZnO, though changes over 0.2 eV within a host all had the right sign. Ten widths in GaN were within 11% on average, but their order was unreliable.", "cross_sections": "Missed badly. 30 of 44 got a value. The 16 that release under three times their relaxation energy were off by a median factor of 10, and by up to 10⁵. The other 14 were off by a median factor of about 6,000, and by up to 10¹⁰ or more, nearly all too low, as were all 7 at attractive centres.", "barriers": "Missed. The cross-sections' own had a value for only 11, which missed by 0.02 eV on average, or as much as their size. Of the 16 classical barriers on the curves, 8 were under 0.1 eV, and the rest were 0.12 to 2.3 eV. So a high barrier or a small cross-section here doesn't show that the real capture is slow."}, "known_error": "A random sample, of 69 levels of 25 defects, was repeated in HSE06 in a cell about twice as large, at one k-point. In gaps over 2 eV the levels moved by 0.3% of the gap on average, the relaxation energies by 1.5% of their mean and the barriers by 5% of theirs. In narrower gaps those were 1.3%, 7% and 27%, the last mostly in a few cases. Cross-sections typically moved under twofold, but at worst by over 10⁵ (in Ge). By the later, fuller set of those repeats, about one in nine distances between the minima, and one in seven Huang–Rhys factors, moved by 10% or more. Searching 26 crossings in all coordinates changed their barriers by about 20% of their mean, and lowered 5 by over 0.1 eV. In a small cell, VASP's HSE06 repeated 172 sums of the two relaxation energies to 0.3% of their mean in the wider gaps, and to 0.5% in the narrower. In one more it ended in another electronic state, and was 55% higher. A barrier that rests on an extended curve is rough. Searching 47 defects again, with three times the random moves, found a state that was over 0.1 eV lower at 5 of their 154 stable charges (3%), all in oxides.", "definitions": "Q is the mass-weighted distance along the straight line from the higher charge's minimum (x = 0) to the lower's (x = 1). A charge's relaxation energy is its energy at the other's structure above its own minimum. Its phonon energy is from the cell's curvature along Q about that minimum, and its Huang–Rhys factor counts the phonons in its relaxation. A barrier on the curves is the least classical energy at which the two states meet, with the carrier at its band's edge. Tunnelling or a crossing off the line can make a real activation energy far lower, and a repulsive centre's field adds to it. Marcus's is (released − λ)²/4λ, for the mean relaxation energy λ, where the two are within twofold. A capture is inverted if it releases more than the final charge's relaxation energy. Light's energies are vertical ones, between the level and that band's edge. They're given where they lie in the gap and both charges keep the carrier on the defect, and don't show that it glows. A width is at half height, for a Gaussian. It takes one vibration along the line for all those in the cell, and so is narrower than they would give wherever soft and stiff ones both take part. A cross-section is for direct capture by many phonons alone, into one final structure, and is the coefficient over √(3kT/m), with the density-of-states mass. It leaves out capture through excited or hydrogen-like states, other vibrations, Auger capture and light, so a real one can be far larger. The carrier is taken to be in its band, though many oxides trap holes by themselves. A host's atom between the sites, with an empty site beside it, has sometimes just swung aside by about 1 Å, with its bonds whole. A small v is a vacancy.", "notes_with_values_in_HSE06_unless_they_name_another_method": ["Some of these results are doubtful; see the notes after them."], "band_gap_eV": {"HSE06": 1.35, "DD-r²SCAN": 1.48, "HISS": 1.73, "r²SCAN": 1.03}, "level_above_valence_band_eV": {"HSE06": 0.52, "DD-r²SCAN": 0.56, "HISS": 0.71, "r²SCAN": 0.36}, "distance_between_the_minima_u½Å": {"HSE06": 3.95, "DD-r²SCAN": 3.83, "HISS": 3.88, "r²SCAN": 2.95}, "longest_move_of_an_atom_Å": {"HSE06": 0.36, "DD-r²SCAN": 0.34, "HISS": 0.34, "r²SCAN": 0.26}, "part_of_each_relaxation_energy_from_ions_beyond_the_cell_eV": 0.03, "states": [{"charge": -1, "net_spin_μB": 1, "structure_in_HSE06": "One Na lies on a 4-fold site of In, with 4 P at 2.66 to 2.80 Å.", "relaxation_is_a_rough_one_from_an_extended_curve_in": "HSE06, DD-r²SCAN, HISS and r²SCAN", "relaxation_energy_eV": {"HSE06": 0.27, "DD-r²SCAN": 0.24, "HISS": 0.35, "r²SCAN": 0.11}, "phonon_energy_meV": {"HSE06": 12, "DD-r²SCAN": 12, "HISS": 14, "r²SCAN": 9}, "Huang_Rhys_factor": {"HSE06": 20.0, "DD-r²SCAN": 18.0, "HISS": 23.0, "r²SCAN": 11.0}}, {"charge": -2, "net_spin_μB": 0, "structure_in_HSE06": "One Na lies on a 4-fold site of In, with 4 P at 2.64 to 2.65 Å.", "relaxation_energy_eV": {"HSE06": 0.32, "DD-r²SCAN": 0.31, "HISS": 0.39, "r²SCAN": 0.18}, "phonon_energy_meV": {"HSE06": 13, "DD-r²SCAN": 13, "HISS": 14, "r²SCAN": 12}, "Huang_Rhys_factor": {"HSE06": 23.0, "DD-r²SCAN": 22.0, "HISS": 25.0, "r²SCAN": 13.0}}], "electron_capture": {"reaction": "Na_In(-1) + e⁻ → Na_In(-2)", "centre": "repulsive", "energy_released_eV": {"HSE06": 0.83, "DD-r²SCAN": 0.92, "HISS": 1.02, "r²SCAN": 0.68}, "barrier_rests_on_an_extended_curve_in": "HSE06, DD-r²SCAN and r²SCAN", "barrier_on_the_curves_eV": {"HSE06": 0.23, "DD-r²SCAN": 0.33, "HISS": 0.42, "r²SCAN": 0.27}, "Marcus's_barrier_eV": {"HSE06": 0.24, "DD-r²SCAN": 0.38, "HISS": 0.29, "r²SCAN": 0.48}, "emitted_light_eV": {"HSE06": 0.5, "DD-r²SCAN": 0.61, "HISS": 0.64, "r²SCAN": 0.5}, "its_width_at_0_K_eV": {"HSE06": 0.16, "DD-r²SCAN": 0.16, "HISS": 0.18, "r²SCAN": 0.14}, "direct_multiphonon_cross_section_at_300_K_cm²": {"HSE06": 1.4e-19, "DD-r²SCAN": 6.6e-21, "HISS": 1.4e-21, "r²SCAN": 8.7e-20}, "its_range_among_the_hybrids_in_decades": 2.0, "in_HSE06": {"coupling_eV_per_u½Å": 0.0078, "coupling_taken_at": "Na_In(-1)", "Sommerfeld_factor_at_300_K": 0.18, "coefficient_at_300_K_cm³_per_s": 5.9e-12, "cross_section_cm²": {"150 K": 1.2e-21, "450 K": 1.4e-18}, "its_activation_energy_near_300_K_eV": 0.16}}, "hole_capture": {"reaction": "Na_In(-2) + h⁺ → Na_In(-1)", "centre": "attractive", "energy_released_eV": {"HSE06": 0.52, "DD-r²SCAN": 0.56, "HISS": 0.71, "r²SCAN": 0.36}, "barrier_rests_on_an_extended_curve_in": "HSE06, DD-r²SCAN, HISS and r²SCAN", "barrier_on_the_curves_eV": {"HSE06": 0.07, "DD-r²SCAN": 0.13, "HISS": 0.11, "r²SCAN": 0.15}, "Marcus's_barrier_eV": {"HSE06": 0.04, "DD-r²SCAN": 0.08, "HISS": 0.08, "r²SCAN": 0.07}, "absorbed_light_that_frees_the_carrier_eV": {"HSE06": 0.85, "DD-r²SCAN": 0.87, "HISS": 1.09, "r²SCAN": 0.53}, "doubts_on_the_cross_section": "A value over 6.2e-14 cm² passes what s-wave scattering allows at 300 K, so it only shows that the capture is very fast.", "direct_multiphonon_cross_section_at_300_K_cm²": {"HSE06": 1.6e-13, "DD-r²SCAN": 2.6e-14, "HISS": 3.6e-14, "r²SCAN": 2.3e-14}, "its_range_among_the_hybrids_in_decades": 0.8, "in_HSE06": {"coupling_eV_per_u½Å": 0.021, "coupling_taken_at": "Na_In(-1)", "Sommerfeld_factor_at_300_K": 11.0, "coefficient_at_300_K_cm³_per_s": 2.2e-06, "cross_section_cm²": {"150 K": 7.4e-14, "450 K": 1.9e-13}, "its_activation_energy_near_300_K_eV": 0.02}}, "agreement_between_methods": {"the_level_lies": {"in the gap's lower half": "HSE06, DD-r²SCAN, HISS and r²SCAN"}, "the_lower_barrier_on_the_curves_is": {"the hole's": "HSE06, DD-r²SCAN, HISS and r²SCAN"}, "the_electron's_capture_is": {"inverted": "HSE06, DD-r²SCAN, HISS and r²SCAN"}, "the_hole's_capture_is": {"inverted": "HSE06, DD-r²SCAN, HISS and r²SCAN"}, "range_of_λ_among_the_hybrids_as_percent_of_its_mean": 30}, "atoms_in_HSE06": {"orbital_that_takes_the_carrier": "By Löwdin's projections at x = 0.5 and one k-point, which can make like atoms differ, it has 50% on P4 (mostly p), 5% on P7 (mostly p) and 5% on P8 (mostly p), and 12% on the half of the atoms that is furthest from the defect.", "bonds_and_near_distances_that_change_most_Å_from_-1_to_-2": ["P4–Na1 2.796 → 2.644", "In2–P4 2.554 → 2.492", "In1–P4 2.554 → 2.492", "In3–P4 2.553 → 2.493", "In2–P6 2.546 → 2.579", "P5–In1 2.546 → 2.579"], "columns": "atom | place at x = 0, in Å from the defect's middle | move to x = 1, in Å | moments at x = 0 and 1, in μB | Bader charges likewise", "nearest_atoms": ["Na1 | 0.00 0.00 0.00 | 0.12 0.12 -0.12 | 0.04 0.00 | 0.80 0.79", "P1 | -1.39 1.61 -1.61 | -0.01 0.04 -0.04 | 0.01 0.00 | -1.05 -1.05", "P2 | 1.60 1.61 1.39 | 0.04 0.04 0.01 | 0.02 0.00 | -1.05 -1.05", "P3 | 1.60 -1.39 -1.61 | 0.04 -0.01 -0.04 | 0.02 0.00 | -1.05 -1.05", "P4 | -1.61 -1.61 1.61 | 0.20 0.21 -0.21 | 0.60 0.00 | -0.84 -1.05", "In1 | -2.89 0.20 2.89 | 0.06 -0.13 -0.06 | 0.02 0.00 | 0.97 0.97", "In2 | -2.89 -2.89 -0.20 | 0.06 0.06 0.13 | 0.02 0.00 | 0.97 0.97", "In3 | 0.19 -2.89 2.89 | -0.12 0.07 -0.07 | 0.02 0.00 | 0.97 0.97", "P5 | -1.34 1.63 4.31 | -0.02 -0.03 -0.02 | 0.00 0.00 | -0.98 -0.99", "P6 | -1.34 -4.31 -1.63 | -0.02 0.02 0.03 | 0.00 0.00 | -0.98 -0.99", "P7 | -4.33 -1.36 4.33 | -0.01 0.00 0.01 | 0.04 0.00 | -0.97 -0.99", "P8 | -4.33 -4.33 1.35 | -0.01 -0.01 0.00 | 0.04 0.00 | -0.97 -0.99"]}, "curves_in_HSE06": {"columns": "x | Q in u½Å | the cell's energy in eV above its own minimum, of Na_In(-1) | of Na_In(-2). Brackets mark a point that the curve leaves out, as one charge's electrons are changing their state there or before it, and a dash one that wasn't obtained.", "points": ["-2.71 | -10.70 | 2.583 | (3.467)", "-2.01 | -7.94 | 1.402 | (2.298)", "-1.36 | -5.36 | 0.617 | (1.460)", "-0.75 | -2.95 | 0.176 | (0.846)", "0.00 | 0.00 | 0.000 | 0.295", "0.25 | 0.99 | 0.016 | 0.169", "0.50 | 1.98 | 0.059 | 0.076", "0.75 | 2.96 | (0.118) | 0.019", "1.00 | 3.95 | (0.181) | 0.000", "1.68 | 6.62 | (0.320) | 0.150", "2.34 | 9.24 | – | 0.621", "2.97 | 11.73 | – | 1.421", "3.61 | 14.25 | – | 2.610"]}, "host_crystal": {"primitive_cell_Å": ["2.9534 -2.9534 0.0000", "-2.9534 0.0000 -2.9533", "2.9534 2.9534 0.0000"], "supercell_matrix": [[-3, -6, -3], [-3, 0, 3], [-3, 0, -3]], "nearest_image_Å": 17.7, "means_over_directions_in_r²SCAN": {"optical_permittivity": 9.74, "static_permittivity": 12.7, "mean_longitudinal_optical_phonon_meV": 42}, "masses_of_one_band_and_valley_in_HSE06": {"electron": {"density_of_states": 0.081, "harmonic_mean": 0.081}, "hole": {"density_of_states": 0.68, "harmonic_mean": 0.17}}}, "notes_on_the_results": {"notes_with_values_in_HSE06_unless_they_name_another_method": ["In this host bonds that should be equal can come out slightly unequal. "]}, "run_times": ["HSE06 relaxation and search for lower electronic states in our DFT code, 3 runs (216 atoms): 30 to 33 s each on one H100.", "HSE06 in our DFT code: both charges' relaxations, the points of both curves, and the searches for lower electronic states (216 atoms): 260 s on one H100.", "HSE06 relaxation of the perfect supercell, and band edges in the primitive cell, in our DFT code (216 atoms): 16 s on one H200.", "HSE06 electron–phonon couplings with the band edges in our DFT code (216 atoms): 219 s on one H100.", "DD-r²SCAN in our DFT code: both charges' relaxations, the points of both curves, and the searches for lower electronic states (216 atoms): 386 s on one H100.", "DD-r²SCAN relaxation of the perfect supercell, and band edges in the primitive cell, in our DFT code (216 atoms): 21 s on one H200.", "HISS in our DFT code: both charges' relaxations, the points of both curves, and the searches for lower electronic states (216 atoms): 315 s on one H100.", "HISS relaxation of the perfect supercell, and band edges in the primitive cell, in our DFT code (216 atoms): 27 s on one H200.", "r²SCAN in our DFT code: both charges' relaxations, the points of both curves, and the searches for lower electronic states (216 atoms): 2,114 s on 32 vCPUs (AMD EPYC 9755).", "r²SCAN relaxation of the perfect supercell, and band edges in the primitive cell, in our DFT code (216 atoms): 27 s on 32 vCPUs (AMD EPYC)."]}